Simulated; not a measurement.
{"formula": "C2H10Cl2N2", "space_group": "P2_1/c", "property": "band gap under pressure", "method": {"name": "r²SCAN+rVV10, from cells of slightly less and more volume with the shape and atoms relaxed, at 0 K", "program": "dft", "known_error": "In our tests of r²SCAN on nine mostly stiff crystals without moments, the gap's dE/d ln V was on average 1.0 eV from the measured one and its dE/dP 7 meV per GPa, though a soft crystal's error per GPa can be many times that."}, "notes": ["Its molecules, chains or layers are only weakly bound to one another, so the modulus, and any slope per GPa, is rough.", "The remaining notes are on the crystal's structure and ground state.", "In a crystal of molecules, the gap in r²SCAN+rVV10 was typically 35 to 45% narrower than by G₀W₀ in our tests."], "values": {"gap_slope_with_pressure_meV_per_GPa": 62.2, "gap_slope_with_log_volume_eV": -1.28, "least_direct_gap_slope_with_log_volume_eV": -2.37, "hydrostatic_bulk_modulus_GPa": 20.6}, "structure": {"cell": {"a": 4.311, "b": 6.834, "c": 9.914, "beta": 90.92}, "sites": [["C", "4e", 0.1156, 0.0764, 0.0242], ["H", "4e", 0.1064, 0.1489, 0.6166], ["H", "4e", 0.1818, 0.7028, 0.3346], ["H", "4e", 0.195, 0.6893, 0.9887], ["H", "4e", 0.2525, 0.132, 0.9407], ["H", "4e", 0.2689, 0.0174, 0.1029], ["N", "4e", 0.0505, 0.7452, 0.417], ["Cl", "4e", 0.4191, 0.5801, 0.1705]], "relaxed_in": "r²SCAN+rVV10", "starting_structure": "a measured one from the Crystallography Open Database"}, "ground_state": {"method": "r²SCAN+rVV10", "program": "dft", "energy_above_hull_meV_per_atom": 80, "band_gap_eV": 5.87, "magnetic_order": "none"}, "notes_on_the_results": {"notes": ["With 2% less and more volume (steps of 0.02 in ln V), and the shape and atoms relaxed, the pressure changes by +0.44 and −0.39 GPa, which is a bulk modulus of 20.6 GPa. Each 1% of volume changes a by 0.56%, b by 0.18% and c by 0.26%, and the angles too.", "The r²SCAN+rVV10 gap changes by +27 meV when squeezed and by −25 meV when stretched, so dE/d ln V is −1.28 eV and dE/dP is 62.2 meV per GPa.", "The least direct gap changes by +49 meV when squeezed and by −46 meV when stretched, so its dE/d ln V is −2.37 eV and its dE/dP is 114.9 meV per GPa."]}, "run_times": {"this_property": ["r²SCAN+rVV10 relaxation in a fixed cell, 7 runs (32 atoms, 126 k-points): from 7 s (1 step) to 31 s (2 steps) on 16 vCPUs, summing to 1.9 min.", "r²SCAN+rVV10 single point with band energies, 3 runs (32 atoms, 36 k-points, bands at 50 k-points): 5 to 15 s each on 16 vCPUs, summing to 26 s.", "Together these used 37 vCPU-minutes."]}}